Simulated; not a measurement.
{"formula": "Ra2Cu3O4Cl2", "space_group": "I4/mmm", "property": "band gap", "method": {"name": "HSE06, without phonons or spin–orbit coupling", "program": "dft", "known_error": "In our tests on nine magnetic oxides of copper, HSE06's gap was always wider than the measured one, by 1.4 eV on average."}, "notes": ["The least direct gap is taken within one spin.", "HSE06 with spin–orbit coupling isn't set up here for magnets.", "Spin–orbit coupling, which is left out, may change this gap.", "Coordinates of k are in the reciprocal axes of the conventional cell.", "The remaining notes are on the crystal's structure and ground state.", "Nearly all the compounds of Ra from which the hull is built are copies of like elements' compounds, so a missing competing phase is likelier than usual.", "Without a U, r²SCAN can turn an insulating oxide or halide with moments into a metal.", "r²SCAN can give a metal moments that are too large, or that the real one lacks, and can choose the wrong order."], "caution": "The crystal's structure or ground state is in some doubt; see the notes after the results.", "values": {"band_gap_eV": 1.84, "gap_type": "indirect", "valence_top_at": "zone-boundary point k = (0, 0, 1)", "conduction_bottom_at": "zone-boundary point k = (0.5, 0.5, 0.5)", "least_direct_gap_eV": 2.99, "least_direct_gap_at": "zone-boundary point k = (0.5, 0, 0.5)", "band_gap_with_spin_orbit_eV": null, "sizes_of_the_largest_moments_within_atomic_spheres_μB": {"Cu": 0.72}}, "structure": {"cell": {"a": 5.515, "c": 15.076}, "sites": [["Ra", "4e", 0, 0, 0.3635], ["Cu", "2a", 0, 0, 0], ["Cu", "4c", 0, 0.5, 0], ["O", "8h", 0.2455, 0.2455, 0], ["Cl", "4d", 0, 0.5, 0.25]], "relaxed_in": "r²SCAN", "starting_structure": "a guess, made by putting other elements into another crystal's structure, with its cell estimated from like compounds, by learned potentials and a fit to DFT's volumes"}, "ground_state": {"method": "r²SCAN", "program": "dft", "energy_above_hull_meV_per_atom": 5, "band_gap_eV": 0.0, "band_gap_with_spin_orbit_eV": 0.0, "magnetic_order": "ferrimagnetic", "kind_of_order_is_decided_in_this_method": false}, "notes_on_the_results": {"notes": ["Both edges belong to the majority spin.", "The structure was relaxed as a metal's, since r²SCAN leaves it no gap.", "The remaining notes are on the crystal's structure and ground state.", "The magnetic order is undecided, since the lowest states are too close to rank with confidence."]}, "run_times": {"this_property": ["HSE06 single point with band energies, 2 runs (11 atoms, 64 k-points, bands at 5 k-points, spin-polarised): 31 to 32 s each on 32 vCPUs (Intel Xeon)."]}}